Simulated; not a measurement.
{"formula": "Cr2Ni3Rh4", "space_group": "C2/m", "property": "orbital make-up of the electronic states", "method": {"name": "r²SCAN, with Löwdin's projections of the states", "program": "our DFT code", "known_error": "In our tests on 61 crystals, our DFT code and VASP agreed within 0.05 eV on a centre and 1 point on a share nine times in ten, but another choice of orbitals often changes a share by 10 to 60% of itself, and typically moves a centre by 0.1 eV, or by 0.3 for an early metal's d and 0.7 for a metal's p."}, "notes": ["Our DFT code projects the states on free atoms' orbitals, made orthogonal by Löwdin's method, and our own script averages over energy, so counts and shares are approximate.", "A shell's centre is the mean energy of the middle 80% of its filled states, over all its element's atoms, and its marks are the means around their 10% and 90% points. Its count includes its share of the bonds, so a formally empty shell has one too.", "Energies are from the Fermi level, and states are counted down to −12 eV, or −17 for Cr 3d. A shell may have gaps between its marks, so its centre is a mean and needn't be a level. Weight in a distant band can pull a mark far out, and the centre too.", "Densities of states are of both spins, and are converged to about 5%, except beside narrow peaks and in dips. Those at the Fermi level are averaged over about 0.1 eV, so beside a steep edge they take in its tail.", "The rest of the states lies in shells that aren't named, such as most elements' outer s, or in no orbital, as between the atoms. Most metals' empty p shells aren't projected on, so their neighbours' counts and shares take in part of that weight.", "The remaining notes are on the crystal's structure and ground state.", "r²SCAN puts the magnetic metals Cr, Fe and Co too low in energy beside many of their compounds, so one that has been made can seem unstable, most of all where that element is among its competing phases.", "r²SCAN can give a metal moments that are too large, or that the real one lacks, and can choose the wrong order."], "values": {"filled_shells": {"Cr 3d": {"electrons_per_atom": 4.9, "centre_eV": -2.41, "lower_mark_eV": -4.8, "upper_mark_eV": -0.5}, "Ni 3d": {"electrons_per_atom": 8.7, "centre_eV": -2.19, "lower_mark_eV": -4.2, "upper_mark_eV": -0.7}, "Rh 4d": {"electrons_per_atom": 8.3, "centre_eV": -3.13, "lower_mark_eV": -5.1, "upper_mark_eV": -0.8}}, "states_at_the_fermi_level_per_eV_per_atom": 0.89, "mean_states_per_eV_per_atom_in_ranges_from_the_fermi_level": {"−1.5 to 0 eV": 1.42, "−0.3 to 0 eV": 0.97, "0 to 0.3 eV": 1.04, "0 to 1.5 eV": 0.85}, "shares_at_the_fermi_level_percent": {"Ni 3d": 36, "Rh 4d": 35, "Cr 3d": 20, "the rest": 8}, "states_at_the_fermi_level_per_eV_per_atom_of_its_element": {"Cr 3d": 0.82, "Ni 3d": 0.97, "Rh 4d": 0.71}}, "structure": {"cell": {"a": 8.166, "b": 3.726, "c": 7.836, "beta": 107.01}, "sites": [["Cr", "4i", 0.333, 0, 0.781], ["Ni", "2a", 0, 0, 0], ["Ni", "4i", 0.3356, 0, 0.4484], ["Rh", "4i", 0.007, 0, 0.3391], ["Rh", "4i", 0.3361, 0, 0.1129]], "relaxed_in": "r²SCAN", "starting_structure": "a calculated one from the Alexandria database"}, "ground_state": {"method": "r²SCAN", "program": "our DFT code", "energy_above_hull_meV_per_atom": 57, "magnetic_order": "ferrimagnetic"}, "notes_on_the_results": {"notes": ["Within 1.5 eV of the Fermi level the density of states, per eV and atom and averaged over about 0.1 eV, is highest (1.85) at the lower end of that range. Within 1.5 eV of the Fermi level it is lowest (0.32) at the upper end of that range."]}, "run_times": {"this_property": ["Our DFT code, r²SCAN single point with density of states (9 atoms, 605 k-points, 3,600-point k-mesh for the density of states, spin-polarised): 2.7 min on 16 vCPUs (AMD EPYC)."]}}